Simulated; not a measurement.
{"formula": "BaHgI4", "space_group": "I4_1/amd", "property": "relaxed structure and formation energy", "method": {"name": "r²SCAN+rVV10", "program": "dft"}, "notes": ["A learned potential took the relaxation's first steps, and DFT finished it. No distortion of lower symmetry was looked for, except any that an order of spins or orbitals brings, so the crystal may be unstable against one.", "The values with spin–orbit coupling rest on a further run, with no atom moved. All the others leave it out.", "The hull is built from a list of measured and predicted phases of these elements, in the same method. Most of those were relaxed by a learned potential and then loosely by DFT, which in a few left the potential's cell as it was.", "The formation energy is relative to bcc Ba, solid Hg and solid I₂.", "Our list of phases has no other structure of this formula, so none was compared.", "The gap of a halide in r²SCAN+rVV10 is typically 25 to 35% too narrow, by our tests.", "With spin–orbit coupling a gap in r²SCAN+rVV10 is usually too narrow, so it needn't be nearer the real one than the gap without."], "values": {"formation_energy_eV_per_atom": -1.13, "energy_above_hull_meV_per_atom": 83, "cohesive_energy_eV_per_atom": 2.59, "band_gap_eV": 2.03, "gap_is_direct": true, "least_direct_gap_eV": 2.03, "density_g_per_cm3": 4.75, "volume_Å3_per_atom": 49.27, "magnetic_order": "none", "formation_energy_with_spin_orbit_eV_per_atom": -1.121, "band_gap_with_spin_orbit_eV": 1.76, "least_direct_gap_with_spin_orbit_eV": 1.76, "dimensions_of_bonding": 3, "is_polar": false, "nearest_neighbours_Å": {"Hg–I": 2.81, "Ba–I": 3.49}, "neighbours": {"Ba": "8 I (4 at 3.49 and 4 at 3.61 Å)", "Hg": "4 I at 2.81 Å [HgI₄ tetrahedron, angles 94 to 118°]", "I": "1 Hg at 2.81 Å and 2 Ba at 3.49 and 3.61 Å"}, "lowest_mixture_of_other_formulas": [{"formula": "HgI2", "space_group": "Cmc2_1", "share_of_atoms": 0.5, "formation_energy_eV_per_atom": -0.332, "structure_is_from": "the Materials Project"}, {"formula": "BaI2", "space_group": "Pnma", "share_of_atoms": 0.5, "formation_energy_eV_per_atom": -2.096, "structure_is_from": "the Materials Project"}], "energy_above_that_mixture_meV_per_atom": 83}, "structure": {"origin_choice": 2, "cell": {"a": 11.003, "c": 9.768}, "sites": [["Ba", "4a", 0, 0.75, 0.125], ["Hg", "4b", 0, 0.25, 0.375], ["I", "16h", 0, 0.0634, 0.1792]], "relaxed_in": "r²SCAN+rVV10", "before_relaxation": {"source": "a calculated one from the Alexandria database", "space_group": "I4_1/amd", "origin_choice": 2, "cell": {"a": 11.294, "c": 9.836}, "sites": [["Ba", "4a", 0, 0.75, 0.125], ["Hg", "4b", 0, 0.25, 0.375], ["I", "16h", 0, 0.0659, 0.1754]]}}, "notes_on_the_results": {"notes": ["Through its 8 I, Ba shares edges with 4 Ba and 2 Hg, and corners with 4 Hg. Through its 4 I, Hg shares edges with 2 Ba, and corners with 4 Ba.", "The relaxed crystal is itself among the listed phases, one from Alexandria.", "No moments survive from a start with parallel spins.", "The band gap is direct, at Γ."], "on_the_method": {"known_error": "On compounds with a large volume per atom in our tests, it missed measured formation enthalpies by 0.06 eV per atom and volumes by 1.7% on average. Its competing phases and elements may have used any of our builds. Put on one zero, their energies agreed within 0.13 meV per atom in nine of ten, but about one magnetic run in fifty ended in another state."}}, "run_times": {"relaxation_and_ground_state": ["The learned potential PET-MAD, first guess at the structure, which DFT may not use (12 atoms): 14 s on 4 vCPUs (AMD EPYC).", "r²SCAN+rVV10 single point, 2 runs (12 atoms): 11 s (16 k-points) and 26 s (3×3×3 k-mesh, spin-polarised) on 4 vCPUs (Intel Xeon).", "r²SCAN+rVV10 relaxation, 2 runs (12 atoms): 12 s (4×4×4 k-mesh, 2 steps) and 16 s (3×3×3 k-mesh, 6 steps) on 16 vCPUs (Intel Xeon).", "r²SCAN+rVV10 single point with band energies (12 atoms, 3×3×3 k-mesh, bands at 25 k-points): 15 s on 16 vCPUs (Intel Xeon).", "r²SCAN+rVV10 single point with band energies (12 atoms, 3×3×3 k-mesh, bands at 3 k-points): 17 s on 4 vCPUs (Intel Xeon).", "r²SCAN+rVV10+SOC single point with band energies, 2 runs (12 atoms, 16 k-points): 31 s (with a search for the band edges over many further k-points) and 41 s (bands at 9 k-points) on 16 vCPUs (Intel Xeon).", "Together these used 35 vCPU-minutes."]}}